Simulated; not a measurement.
{"formula": "RaWN3", "space_group": "C2/m", "property": "spin–orbit splittings at the band edges", "method": {"name": "r²SCAN with spin–orbit coupling", "program": "dft", "known_error": "In our tests on 11 semiconductors with no atom heavier than tellurium, r²SCAN's split-off energies were typically 5% under the measured ones (in Carrier and Wei, arXiv:cond-mat/0403409), while its gaps are usually too narrow, and its spin splittings have had only one test against measurement (Sakano et al., arXiv:1205.3005)."}, "notes": ["The bands, and so the gap, were made self-consistent with spin–orbit coupling, with no atom moved.", "The crystal has an inversion, which with time reversal keeps every level twofold, so no band's spins are split.", "Coordinates of k are in the reciprocal axes of the conventional cell.", "The remaining notes are on the crystal's structure and ground state.", "Nearly all the compounds of Ra from which the hull is built are copies of like elements' compounds, so a missing competing phase is likelier than usual.", "The gap in r²SCAN is typically 20 to 30% too narrow, by our tests."], "structure": {"cell": {"a": 13.785, "b": 3.942, "c": 6.695, "beta": 105.08}, "sites": [["Ra", "4i", 0.1025, 0, 0.3164], ["W", "4i", 0.3386, 0, 0.1154], ["N", "4i", 0.1902, 0, 0.9753], ["N", "4i", 0.3552, 0, 0.389], ["N", "4i", 0.4652, 0, 0.0521]], "relaxed_in": "r²SCAN", "starting_structure": "a guess, made by putting other elements into another crystal's structure, with its cell estimated from like compounds, by learned potentials and a fit to DFT's volumes"}, "values": {"r²SCAN_gap_without_the_coupling_eV": 1.46, "r²SCAN_gap_with_the_coupling_eV": 1.44, "valence_top_at": "near k = (0.48, 0, −0.23)", "conduction_bottom_at": "Γ", "valence_spin_splitting_meV": 0, "valence_spin_splitting_coefficient_α_eV_Å": 0, "conduction_spin_splitting_meV": 0, "conduction_spin_splitting_coefficient_α_eV_Å": 0}, "ground_state": {"method": "r²SCAN", "program": "dft", "energy_above_hull_meV_per_atom": 43, "magnetic_order": "none"}, "notes_on_the_results": {"notes": ["Without the coupling, neither edge is a threefold level that lies clear of the other bands, so no split-off energy is given.", "The remaining notes are on the crystal's structure and ground state.", "Another structure of this formula, one built by analogy with a form of BaWN₃, in space group P2_1/c, lies 17 meV per atom below the crystal."]}, "run_times": {"this_property": ["r²SCAN+SOC single point with band energies (10 atoms, 72 k-points, with a search for the band edges over many further k-points): 3.6 min on 16 vCPUs (Intel Xeon)."]}}